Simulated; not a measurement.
{"formula": "DyPoBr", "space_group": "Pmmn", "property": "relaxed structure and formation energy", "method": {"name": "r²SCAN+rVV10", "program": "our DFT code", "known_error": "On layered crystals in our tests, it missed measured formation enthalpies by 0.08 eV per atom and volumes by 1.9% on average."}, "notes": ["DFT took every step of the relaxation. No distortion of lower symmetry was looked for, except any that an order of spins or orbitals brings, so the crystal may be unstable against one.", "The values with spin–orbit coupling rest on a further run, with no atom moved. All the others leave it out. In our tests on six compounds, our DFT code and VASP differed by 0.01 eV per atom on average in the coupling's effect on the formation energy.", "The hull is built from a list of measured and predicted phases of these elements, in the same method. Most of those were relaxed by a learned potential and then loosely by DFT, which in a few left the potential's cell as it was.", "The density takes Po's mass number as 209.", "Our list of phases has no other structure of this formula, so none was compared.", "Nearly all the compounds of Po from which the hull is built are copies of like elements' compounds, so a missing competing phase is likelier than usual.", "Dy is calculated as trivalent, with its 4f electrons held in the core, so their moment and levels are left out. Its PAW file is pslibrary's, regenerated with an added f projector that was set by agreement with VASP.", "Holding 4f in the core leaves false steps in formation energy from one lanthanide to the next. The energy above the hull mostly cancels these steps. A frozen 4f shell overstates the lanthanides' contraction. In our r²SCAN tests against measured cells, insulators' volumes were typically 2% too large with Pr or Nd and 1 to 2% too small with Dy to Tm, against 0.5% too large with Y, La or Lu.", "Polonium has no stable isotope, so this crystal is radioactive.", "Without spin–orbit coupling, the gap in r²SCAN+rVV10 of a compound of Pb, Bi or Po can be far wider than the real one, as it is in PbTe and Bi₂Te₃.", "With spin–orbit coupling a gap in r²SCAN+rVV10 is usually too narrow, so it needn't be nearer the real one than the gap without.", "Its values with spin–orbit coupling are our DFT code's without it, plus the changes that VASP finds in r²SCAN, since our DFT code can't add it with our PAW files that hold 4f electrons in the core."], "values": {"formation_energy_eV_per_atom": -1.662, "energy_above_hull_meV_per_atom": 31, "band_gap_eV": 1.09, "gap_is_direct": false, "least_direct_gap_eV": 1.34, "density_g_per_cm3": 6.99, "volume_Å3_per_atom": 35.75, "magnetic_order_without_4f_moments": "none", "formation_energy_with_spin_orbit_eV_per_atom": -1.586, "band_gap_with_spin_orbit_eV": 0.7, "least_direct_gap_with_spin_orbit_eV": 0.92, "dimensions_of_bonding": 2, "is_polar": false, "nearest_neighbours_Å": {"Dy–Br": 2.81, "Dy–Po": 3.1}, "neighbours": {"Dy": "2 Br at 2.81 Å (98° apart) and 4 Po (2 at 3.10 and 2 at 3.15 Å)", "Po": "4 Dy (2 at 3.10 and 2 at 3.15 Å)", "Br": "2 Dy at 2.81 Å (98° apart)"}, "lowest_mixture_of_other_formulas": [{"formula": "Dy2Po3", "space_group": "Fddd", "share_of_atoms": 0.556, "formation_energy_eV_per_atom": -1.342, "structure_is_by_analogy": true}, {"formula": "DyBr3", "space_group": "Cmcm", "share_of_atoms": 0.444, "formation_energy_eV_per_atom": -2.133, "structure_is_by_analogy": true}], "energy_above_that_mixture_meV_per_atom": 31}, "structure": {"origin_choice": 2, "cell": {"a": 4.23, "b": 6.208, "c": 8.169}, "sites": [["Dy", "2a", 0.25, 0.25, 0.1444], ["Po", "2b", 0.25, 0.75, 0.1421], ["Br", "2b", 0.25, 0.75, 0.6291]], "relaxed_in": "r²SCAN+rVV10", "before_relaxation": {"source": "a calculated one, made by putting other elements into a structure from the Materials Project or the Crystallography Open Database, with its cell estimated from like compounds, by learned potentials and a fit to DFT's volumes", "space_group": "Pmmn", "origin_choice": 2, "cell": {"a": 4.303, "b": 6.237, "c": 8.439}, "sites": [["Dy", "2a", 0.25, 0.25, 0.1332], ["Po", "2b", 0.25, 0.75, 0.1133], ["Br", "2b", 0.25, 0.75, 0.6625]]}}, "notes_on_the_results": {"notes": ["The strongest bonds, judged by their lengths, form layers, and the shortest contact between those is Po–Br at 3.98 Å.", "The formation energy is relative to hcp Dy (taken without spin, though weak 5d moments would lower that metal by about 20 meV per atom in r²SCAN with 4f frozen), simple cubic Po and solid Br₂.", "No moments survive from a start with parallel spins.", "The band gap is indirect, from the zone-boundary point k = (0, 0, 0.5) to the zone-boundary point k = (0.5, 0, 0). The least direct gap lies at Γ. Here k is in the reciprocal axes of the conventional cell.", "In VASP's r²SCAN, the gap with spin–orbit coupling is 0.75 eV, against 1.14 eV without it. Its band edges weren't searched for again with spin–orbit coupling, so its gap with that may be too wide."]}, "run_times": {"relaxation_and_ground_state": ["Our DFT code, r²SCAN+rVV10 single point (6 atoms, 54 k-points, spin-polarised): 38 s on 4 vCPUs (Intel Xeon).", "Our DFT code, r²SCAN+rVV10 relaxation (6 atoms, 54 k-points, 16 steps): 2.8 min on 4 vCPUs (Intel Xeon).", "Our DFT code, r²SCAN+rVV10 relaxation (6 atoms, 200 k-points, 6 steps): 27 s on 16 vCPUs (Intel Xeon).", "Our DFT code, r²SCAN+rVV10 single point with band energies, 2 runs (6 atoms, 54 k-points): 17 s (bands at 12 k-points) and 24 s (bands at 73 k-points) on 4 vCPUs (Intel Xeon)."]}}